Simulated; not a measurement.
{"material": "amorphous Zr₇₇Si₂₃ oxide", "family": "amorphous high-κ oxides", "design": {"base": "Zr", "second": "Si", "second_percent": 23, "third": null, "third_percent": 0, "fourth": null, "fourth_percent": 0, "nitrogen": 0}, "nominal_atomic_percent": {"O": 66.67, "Si": 7.67, "Zr": 25.67}, "method": "One cell of this glass, which learned potentials quenched from the melt and DFT then relaxed. One cell's values scatter about the glass's. Springs kept the hot anions from pairing. So fast a quench leaves more disorder than a real glass has, and the composition may really crystallise or unmix. VASP then calculated the cells in r²SCAN+rVV10 at one k-point, without spin. A cell counts as relaxed if no force is over 0.15 eV/Å. A learned potential proposes how the ions follow a strain or a field, and directions in which it slides are pinned. That can leave one cell's modulus a fifth too high. The moduli are Voigt's averages, an upper bound. Neighbours are counted within 1.32 times the cation's usual distance to its three nearest anions, and their means are over the cations. The mean bond length averages each kind of bond's median. The formation energy is from the elements' crystals and molecules, whose runs had their own cutoff and k-meshes, with no correction. The electrons' responses are plain r²SCAN's. The spectrum is of independent electrons on a finer mesh, with the empty bands raised by HSE06's shift. Tauc's line is fitted where α is 30,000 to 200,000 per cm, and no gap is given where it ends well below the cells' lowest transitions. The index is at 633 nm, from ε∞ in a finite field, with that spectrum's dispersion.", "check_against_measurements": {"summary": "Against measurements on dense films and bulk glasses of oxides and oxynitrides, this method's mean error, and its root-mean-square error in a change, were: density 1% low and 5% (45 cases); Young's modulus 18% low and 21% (29 cases); index 1% high and 3% (34 cases); dielectric constant κ 3% low and 37% (76 cases); Tauc gap 13% low and 23% (31 cases, and 1 with no value). Over amorphous materials of all sorts, they were 1% high and 2% for 50 bond lengths, and 1% high and 13% for 53 coordination numbers. No formation energy or thermal conductivity was compared.", "properties": {"density": {"bar": "met", "least_change_taken_as_resolved": "12%"}, "Young's modulus": {"bar": "missed, with an error in a change of 21% (23% among films), against a bar of 11% and 64% for predicting no change", "least_change_taken_as_resolved": "26%"}, "refractive index": {"bar": "missed, with an error in a change of 4.1% among films, against a bar of 3.5% and 19% for predicting no change", "least_change_taken_as_resolved": "7%"}, "dielectric constant κ": {"bar": "missed, with an error in a change of 37% (45% among films), against a bar of 15% and 90% for predicting no change", "least_change_taken_as_resolved": "57%"}, "Tauc gap": {"bar": "missed, with an error in a change of 23%, against a bar of 9% and 39% for predicting no change", "least_change_taken_as_resolved": "26%"}, "mean bond length": {"bar": "missed, with an error in a change of 2.7% among films, against a bar of 2% and 22% for predicting no change", "least_change_taken_as_resolved": "4%"}, "mean coordination number": {"bar": "missed, with an error in a change of 13% (15% among films), against a bar of 10% and 69% for predicting no change", "least_change_taken_as_resolved": "17%"}}}, "known_limit": "In the comparison with measurements, five of nine films with much La or Zr had a calculated κ of 1.6 to 1.8 times the measured one, though two of LaLuO₃ had a third too little. So a rise in κ that comes from adding either may not be real.", "atoms_in_the_cell": {"O": 68, "Si": 8, "Zr": 26}, "density_g_per_cm3": 4.76, "youngs_modulus_gpa": 111.665, "mean_coordination": 5.853, "mean_bond_length_angstrom": 2.055, "formation_energy_ev_per_atom": -3.471, "bulk_modulus_gpa": 89.667, "shear_modulus_gpa": 43.199, "failures": [], "structure_from_the_learned_potential": {"cubic_cell_side_angstrom": 10.892, "positions_angstrom": {"O": [[6.42, 2.138, 2.748], [10.772, 9.579, 4.095], [0.156, 5.155, 7.402], [3.65, 4.539, 0.181], [9.161, 4.567, 9.706], [0.852, 3.089, 8.801], [4.446, 3.959, 3.892], [4.969, 6.377, 8.868], [8.551, 0.252, 4.533], [10.531, 1.709, 6.833], [5.85, 3.882, 10.073], [8.377, 7.978, 4.222], [7.232, 3.138, 5.092], [2.798, 9.865, 10.043], [3.517, 0.111, 7.455], [1.276, 1.005, 4.35], [6.751, 5.697, 4.26], [1.354, 10.076, 6.212], [0.455, 6.828, 4.385], [8.899, 9.799, 10.103], [10.558, 9.91, 1.383], [5.854, 10.495, 3.557], [0.719, 1.043, 0.351], [1.032, 4.217, 4.138], [7.636, 10.687, 7.667], [3.733, 1.129, 3.583], [7.909, 3.033, 7.647], [5.125, 7.955, 3.358], [0.188, 9.02, 8.909], [3.439, 2.624, 9.253], [1.314, 7.759, 0.508], [5.543, 5.39, 2.062], [1.281, 0.616, 8.639], [6.344, 9.112, 5.637], [10.667, 4.953, 1.1], [2.984, 0.223, 1.28], [3.844, 7.039, 0.549], [9.308, 7.245, 9.384], [1.746, 2.562, 2.23], [9.842, 9.794, 6.543], [5.365, 0.986, 5.924], [9.355, 2.862, 0.836], [5.61, 1.287, 8.433], [9.693, 1.402, 9.325], [1.883, 7.69, 7.05], [2.812, 4.664, 7.62], [2.872, 5.948, 5.129], [5.176, 6.67, 5.864], [1.422, 5.517, 9.661], [2.903, 2.321, 5.906], [3.914, 9.462, 5.131], [5.971, 9.516, 9.349], [7.813, 4.969, 1.05], [4.36, 8.483, 7.907], [8.661, 8.155, 1.239], [9.412, 7.387, 6.719], [7.776, 5.337, 6.69], [7.051, 7.847, 7.809], [5.5, 3.916, 6.892], [4.408, 1.993, 0.483], [7.978, 10.579, 1.836], [2.413, 5.846, 2.689], [7.406, 0.886, 10.723], [2.207, 9.305, 2.653], [5.193, 9.812, 1.094], [9.059, 4.009, 3.378], [10.22, 1.287, 2.63], [6.491, 7.489, 10.443]], "Si": [[9.219, 4.452, 0.399], [0.095, 1.716, 8.376], [5.753, 7.863, 8.904], [4.412, 3.273, 10.415], [7.082, 3.857, 6.549], [1.348, 4.579, 8.35], [5.299, 9.187, 4.362], [1.599, 5.759, 4.112]], "Zr": [[7.303, 7.157, 5.668], [2.042, 9.49, 8.157], [1.197, 0.213, 2.376], [3.205, 8.936, 1.029], [4.674, 5.991, 3.892], [0.212, 8.248, 5.753], [8.932, 9.022, 8.123], [7.11, 9.442, 0.3], [4.958, 0.751, 1.99], [10.326, 8.339, 10.824], [10.408, 0.417, 5.326], [7.59, 1.439, 8.821], [3.647, 6.521, 7.125], [2.46, 0.999, 10.358], [9.069, 9.307, 2.956], [6.83, 1.207, 4.524], [5.6, 5.73, 0.132], [2.792, 2.964, 3.92], [9.297, 5.693, 8.09], [4.27, 2.461, 7.357], [5.523, 10.269, 7.394], [2.096, 5.885, 0.6], [7.15, 4.195, 2.975], [2.944, 0.261, 5.426], [9.42, 0.798, 0.587], [10.687, 3.297, 2.522]]}}, "structure_relaxed_by_dft": {"cubic_cell_side_angstrom": 10.873, "positions_angstrom": {"O": [[6.428, 2.131, 2.724], [10.778, 9.619, 4.071], [0.188, 5.119, 7.353], [3.637, 4.504, 0.231], [9.192, 4.538, 9.662], [0.834, 3.086, 8.839], [4.5, 3.947, 3.843], [4.95, 6.362, 8.844], [8.525, 0.255, 4.535], [10.528, 1.734, 6.825], [5.823, 3.864, 10.037], [8.434, 7.96, 4.246], [7.212, 3.159, 5.064], [2.797, 9.845, 10.028], [3.493, 0.151, 7.443], [1.289, 1.053, 4.321], [6.746, 5.722, 4.243], [1.343, 10.091, 6.194], [0.468, 6.853, 4.345], [8.885, 9.776, 10.099], [10.541, 9.865, 1.396], [5.846, 10.479, 3.553], [0.689, 1.006, 0.377], [1.02, 4.211, 4.125], [7.598, 10.675, 7.677], [3.754, 1.152, 3.572], [7.901, 3.001, 7.615], [5.069, 7.957, 3.347], [0.185, 9.005, 8.895], [3.397, 2.617, 9.258], [1.309, 7.726, 0.536], [5.553, 5.428, 2.055], [1.257, 0.613, 8.65], [6.353, 9.084, 5.618], [10.672, 4.943, 1.085], [2.978, 0.2, 1.297], [3.824, 7.006, 0.528], [9.294, 7.219, 9.371], [1.763, 2.58, 2.182], [9.815, 9.801, 6.523], [5.342, 1.0, 5.912], [9.371, 2.843, 0.823], [5.567, 1.305, 8.418], [9.645, 1.389, 9.315], [1.876, 7.698, 7.015], [2.833, 4.597, 7.608], [2.858, 5.902, 5.142], [5.158, 6.67, 5.851], [1.457, 5.525, 9.619], [2.913, 2.348, 5.86], [3.931, 9.468, 5.184], [5.947, 9.51, 9.332], [7.803, 4.928, 1.02], [4.351, 8.469, 7.879], [8.649, 8.107, 1.241], [9.416, 7.38, 6.722], [7.773, 5.324, 6.678], [7.047, 7.83, 7.797], [5.49, 3.927, 6.885], [4.395, 1.97, 0.481], [7.951, 10.535, 1.84], [2.45, 5.82, 2.705], [7.356, 0.873, 10.742], [2.233, 9.267, 2.691], [5.185, 9.769, 1.097], [9.039, 4.009, 3.346], [10.187, 1.273, 2.649], [6.478, 7.474, 10.42]], "Si": [[9.222, 4.428, 0.38], [0.074, 1.717, 8.382], [5.742, 7.852, 8.881], [4.387, 3.256, 10.403], [7.07, 3.848, 6.536], [1.36, 4.55, 8.332], [5.285, 9.178, 4.364], [1.591, 5.753, 4.111]], "Zr": [[7.307, 7.142, 5.659], [2.029, 9.5, 8.142], [1.182, 0.171, 2.392], [3.202, 8.898, 1.031], [4.654, 5.993, 3.885], [0.211, 8.262, 5.73], [8.921, 9.026, 8.109], [7.081, 9.41, 0.297], [4.97, 0.74, 1.977], [10.301, 8.298, 10.809], [10.387, 0.457, 5.304], [7.525, 1.448, 8.84], [3.632, 6.506, 7.106], [2.437, 1.003, 10.377], [9.067, 9.27, 2.944], [6.815, 1.217, 4.517], [5.572, 5.726, 0.122], [2.809, 2.984, 3.875], [9.312, 5.678, 8.054], [4.224, 2.501, 7.356], [5.496, 10.257, 7.363], [2.066, 5.843, 0.612], [7.118, 4.197, 2.954], [2.94, 0.293, 5.409], [9.391, 0.78, 0.603], [10.671, 3.277, 2.527]]}}, "run_times": ["melt and quench on the learned potential PET-MAD-S 1.6 (with VASP's single points, to correct its pressure), 6 runs (99 to 102 atoms): 4,389 to 7,127 s each on 4 vCPUs (AMD EPYC, Intel Xeon).", "r²SCAN+rVV10 relaxation in VASP, 6 runs (99 to 102 atoms): 283 to 788 s each on 16 vCPUs (AMD EPYC, Intel Xeon).", "r²SCAN response to a field in VASP, 4 runs (99 to 102 atoms): 1,019 to 4,152 s each on 16 vCPUs (AMD EPYC, Intel Xeon).", "r²SCAN+rVV10 force constants in VASP, 4 runs (99 to 102 atoms): 545 to 975 s each on 16 vCPUs (AMD EPYC).", "r²SCAN+rVV10 elastic constants in VASP, 6 runs (99 to 102 atoms): 671 to 5,325 s each on 16 vCPUs (AMD EPYC, Intel Xeon).", "HSE06 levels in VASP, 4 runs (99 to 102 atoms): 282 to 340 s each on 16 vCPUs (AMD EPYC).", "r²SCAN optical spectrum in VASP, 4 runs (99 to 102 atoms): 552 to 1,048 s each on 16 vCPUs (AMD EPYC, Intel Xeon)."]}